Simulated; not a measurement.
{"formula": "Ba2SrIn2Bi4", "space_group": "C2/m", "property": "Bader charges", "method": {"name": "r²SCAN+rVV10, with Bader's analysis of the density", "program": "our DFT code", "known_error": "In our tests on over 100 crystals, our DFT code's and VASP's mean charges of an element differed by 0.01 e in the median, and by about 0.3 e at most, in perchlorates, where our DFT code's match a calculation with all the electrons."}, "notes": ["Sites are numbered by element in the order of the structure's list, and are given only where an element's atoms differ by 0.05 e or more.", "A Bader charge is not an oxidation state: in a salt it's usually smaller, and in an alloy it also counts how the atoms share the space.", "Our own script averages the atoms' charges, and gives any maximum of the density on a bond between two like atoms of a non-metal or metalloid to those atoms.", "Electrons between the atoms, as in an electride, count as an atom's unless the density has a maximum there.", "The values leave out spin–orbit coupling."], "structure": {"cell": {"a": 17.301, "b": 5.227, "c": 7.636, "beta": 110.44}, "sites": [["Ba", "4i", 0.1333, 0, 0.6023], ["Sr", "2a", 0, 0, 0], ["In", "4i", 0.3359, 0, 0.9975], ["Bi", "4i", 0.2102, 0, 0.209], ["Bi", "4i", 0.4952, 0, 0.7144]], "relaxed_in": "r²SCAN+rVV10", "starting_structure": "a calculated one from the Alexandria database"}, "values": {"mean_charges_e": {"Ba": 1.28, "Sr": 1.35, "In": 0.13, "Bi": -1.04}, "charges_of_unlike_sites_e": {"Bi1": -0.97, "Bi2": -1.11}, "mean_basin_volumes_Å3": {"Ba": 30.7, "Sr": 20.7, "In": 28.1, "Bi": 46.3}}, "ground_state": {"method": "r²SCAN+rVV10", "program": "our DFT code", "energy_above_hull_meV_per_atom": 0, "magnetic_order": "none"}, "notes_on_the_results": {"notes": ["The remaining notes are on the crystal's structure and ground state.", "Spin–orbit coupling takes the ground state's density of states at the Fermi level from 0.20 to 0.24 per eV per atom."]}, "run_times": {"this_property": ["Our DFT code, r²SCAN+rVV10 single point with Bader charges (9 atoms, 288 k-points): 20 s on 16 vCPUs (AMD EPYC)."]}}